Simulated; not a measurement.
{"material": "amorphous Ti₅₀Hf₃₀La₂₀ oxide", "nominal_atomic_percent": {"Hf": 10.34, "La": 6.9, "O": 65.52, "Ti": 17.24}, "how_its_cells_were_made": "The learned potential PET-MAD-S 1.6 cooled 6 melts of about 98 atoms (starting temperature 4000 to 4400 K) at 88 to 96 K/ps, with its pressure corrected to DFT's, to 45% of their starting temperature, and then to 300 K in a few ps. VASP, in r²SCAN+rVV10 without spin, then relaxed each glass's atoms and volume at 0 K. Springs kept the hot anions from pairing. So fast a quench leaves more disorder than a real glass has, and the composition may really crystallise or unmix.", "cell": "Number 4 of 6. One cell's values scatter about the glass's.", "atoms_in_the_cell": {"Hf": 10, "La": 8, "O": 66, "Ti": 17}, "structure": {"method": "A learned potential's quench, last relaxed in r²SCAN+rVV10 by our DFT code.", "cubic_cell_side_angstrom": 10.856, "positions_angstrom": {"Hf": [[1.64, 3.44, 10.77], [7.01, 1.2, 7.67], [4.51, 1.52, 2.44], [8.15, 8.98, 9.41], [3.63, 1.33, 7.63], [10.14, 2.06, 2.11], [9.49, 3.28, 8.4], [10.16, 4.63, 4.88], [1.66, 5.18, 2.78], [7.14, 2.5, 0.77]], "La": [[5.45, 5.26, 1.9], [10.81, 8.28, 4.31], [7.37, 2.59, 4.38], [7.69, 9.98, 2.01], [4.61, 9.56, 10.48], [1.58, 4.88, 7.43], [9.03, 6.31, 1.28], [1.16, 1.77, 5.21]], "O": [[3.03, 4.51, 9.39], [3.98, 8.98, 4.15], [3.18, 10.83, 5.88], [2.41, 2.09, 9.33], [5.57, 3.98, 5.5], [8.57, 5.07, 8.1], [7.65, 3.03, 6.98], [4.94, 6.54, 4.07], [1.57, 0.83, 7.41], [8.09, 10.31, 7.77], [9.7, 8.46, 2.19], [0.2, 4.01, 9.44], [5.84, 0.8, 1.06], [7.74, 10.67, 10.48], [0.49, 3.74, 1.71], [9.86, 0.07, 1.27], [1.63, 10.19, 0.01], [5.21, 2.49, 8.35], [7.83, 8.01, 0.24], [5.32, 8.59, 2.06], [3.52, 10.54, 1.94], [6.22, 8.59, 8.83], [10.55, 5.9, 3.32], [3.45, 2.22, 4.17], [9.48, 7.55, 8.58], [3.91, 7.55, 8.98], [5.35, 0.28, 6.96], [0.43, 10.27, 5.56], [9.79, 2.84, 3.99], [7.92, 2.06, 9.32], [7.69, 0.84, 5.78], [1.34, 4.2, 4.61], [10.07, 9.67, 10.03], [7.33, 7.01, 2.88], [9.0, 10.09, 4.11], [10.58, 6.12, 6.24], [3.19, 7.86, 0.74], [3.53, 4.59, 3.22], [9.21, 2.46, 0.33], [1.9, 8.1, 5.91], [3.28, 5.62, 5.91], [4.6, 8.13, 6.43], [4.82, 5.82, 10.58], [5.48, 3.41, 0.0], [7.03, 6.71, 6.81], [2.93, 2.12, 1.26], [2.94, 3.03, 6.56], [9.09, 8.26, 6.04], [0.18, 7.56, 0.2], [1.34, 9.39, 2.38], [2.32, 7.12, 3.39], [3.42, 10.71, 8.98], [10.36, 1.28, 8.82], [0.89, 1.1, 2.92], [8.22, 4.99, 5.34], [5.83, 3.0, 2.57], [10.55, 3.4, 6.68], [0.7, 1.56, 0.2], [8.1, 1.57, 2.39], [5.55, 5.28, 8.07], [6.58, 9.19, 4.96], [2.28, 5.28, 0.82], [5.47, 0.53, 4.01], [7.64, 4.43, 1.34], [1.12, 9.41, 8.38], [1.51, 6.68, 9.03]], "Ti": [[0.32, 8.0, 9.25], [10.84, 9.23, 1.02], [5.99, 7.89, 3.64], [4.83, 4.09, 9.36], [3.43, 7.26, 5.19], [4.9, 10.27, 5.29], [8.19, 9.88, 5.66], [1.72, 9.82, 6.66], [3.15, 8.67, 2.44], [9.37, 0.78, 10.28], [1.86, 0.54, 1.46], [8.93, 6.65, 6.98], [1.36, 0.55, 9.31], [6.86, 4.73, 6.73], [5.37, 7.32, 7.87], [3.13, 6.44, 10.32], [3.75, 3.84, 4.96]]}}, "density": {"method": "The volume that VASP's r²SCAN+rVV10 gave after the learned potential's quench.", "known_error": "It was 4% from the measured density (root mean square) in 45 oxide glasses and dense films.", "g_per_cm3": 6.19}, "thermal_conductivity": {"method": "Calculated by the harmonic theory of Allen and Feldman, in r²SCAN+rVV10 without spin, by our plane-wave PAW DFT code. That relaxed the cell's atoms again at its volume, to 0.003 eV/Å, and found its force constants by perturbation theory, at 500 eV and Γ. They were interpolated to 4×4×4 wavevectors, with the long-ranged forces of the Born charges. A mode's diffusivity sums its couplings to the others by the heat flux, and we gave that sum's delta function a Gaussian's standard deviation of 1.1 meV, which is four spacings of the lower half of the modes. The modes have Bose–Einstein statistics, and the structure is frozen at every temperature. Anharmonicity, the long free paths of sound waves, any electrons' heat and a film's interfaces are left out.", "known_error": "It usually reads low, and it failed its check on films. For about 55 bulk oxide glasses at room temperature, it gave a median 0.8 of the measured value, and 0.65 to 1.1 for eight in ten. About a quarter of those were measured as diffusivities, which we multiplied by our own heat capacities. For 19 oxide and nitride films the median was 0.8 too, but that range was 0.5 to 1.6, and it predicted the changes between one laboratory's films no better than assuming none. In–Zn and In–Ga–Zn oxides read 0.45 to 0.75, and no oxide of Hf or Zr could be checked. Other temperatures are nearly unchecked, and the cold values can be much lower still, as Si₃N₄'s was at 100 K.", "at_300_k_w_per_m_k": 0.875, "along_x_y_and_z_at_300_k_w_per_m_k": [0.839, 0.888, 0.899], "by_temperature_w_per_m_k": {"100 K": 0.404, "150 K": 0.58, "200 K": 0.712, "250 K": 0.807, "300 K": 0.875, "400 K": 0.96, "500 K": 1.01, "600 K": 1.04}}, "dielectric_response": {"method": "Perturbation theory in r²SCAN+rVV10 by our DFT code, on a shifted 2×2×2 mesh, with the ions' part from the harmonic modes at Γ. One soft mode can dominate that part in a cell.", "known_error": "These weren't themselves checked against measurements. In 356 oxide cells both constants were a median 2% above those of a method in VASP, whose static constant erred by about 25% against measured oxides. That one was 1.6 to 1.8 times too high for five of nine films with much La or Zr, and only 0.4 to 0.6 of the four highest measured constants, those of Nb₂O₅, SrTa₂O₆, LaLuO₃ and a bismuth borate.", "electronic_dielectric_constant": 4.85, "static_dielectric_constant": 24.9, "mean_born_charges_e": {"Hf": 5.17, "La": 4.38, "O": -2.59, "Ti": 4.96}}, "run_times": ["r²SCAN+rVV10 relaxation, perturbation theory with a field and Allen–Feldman sums in our DFT code (101 atoms): 700 s on 16 vCPUs (AMD EPYC)."]}